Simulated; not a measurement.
{"formula": "Ca4Se3Cl2", "space_group": "C2/m", "property": "band gap", "method": {"name": "HSE06, without phonons or spin–orbit coupling, but for the values that name the coupling", "program": "dft", "known_error": "In our tests on 150 semiconductors to which it gave 1 to 4 eV, HSE06 missed the measured gap by 0.3 eV on average, and was up to about 1 eV too narrow in ionic ones."}, "notes": ["HSE06's band edges were sought on its k-mesh, at points where the ground state's bands lie at or near their edges, and where its own levels pointed to a narrower gap. So a place that symmetry doesn't fix is usually taken from those bands, and is only rough.", "In our tests on 16 gaps under 4 eV, HSE06 with the coupling was 0.2 eV narrower than measured on average, and it can be 1 eV narrower in an ionic crystal.", "Coordinates of k are in the reciprocal axes of the conventional cell."], "values": {"band_gap_eV": 3.66, "gap_type": "indirect", "valence_top_at": "Γ", "conduction_bottom_at": "zone-boundary point k = (1, 0, 0)", "least_direct_gap_eV": 4.03, "least_direct_gap_at": "near k = (0.79, 0, −0.02)", "band_gap_with_spin_orbit_eV": 3.57}, "structure": {"cell": {"a": 13.871, "b": 4.14, "c": 10.361, "beta": 123.34}, "sites": [["Ca", "4i", 0.2214, 0, 0.2991], ["Ca", "4i", 0.4021, 0, 0.1023], ["Se", "2a", 0, 0, 0], ["Se", "4i", 0.1865, 0, 0.7928], ["Cl", "4i", 0.3757, 0, 0.6192]], "relaxed_in": "r²SCAN+rVV10", "starting_structure": "a calculated one, made by putting other elements into a structure from the Materials Project or the Crystallography Open Database and relaxing it with the learned potential PET-OMat"}, "ground_state": {"method": "r²SCAN+rVV10", "program": "dft", "energy_above_hull_meV_per_atom": 52, "band_gap_eV": 3.07, "magnetic_order": "none"}, "notes_on_the_results": {"notes": ["The gap with spin–orbit coupling is HSE06's, less the 0.09 eV that the coupling takes from the gap in r²SCAN on this structure."]}, "run_times": {"this_property": ["HSE06 single point with band energies (9 atoms, 24 k-points, bands at 3 k-points): 10 s on 16 vCPUs (AMD EPYC 9R45).", "r²SCAN single point, 2 runs (9 atoms): 9 s (48 k-points) and 16 s (180 k-points) on 4 vCPUs (Intel Xeon).", "r²SCAN single point with band energies, 2 runs (9 atoms, 48 k-points): 6 s (bands at 10 k-points) and 14 s (bands at 86 k-points) on 4 vCPUs (Intel Xeon).", "r²SCAN+SOC single point with band energies (9 atoms, 48 k-points, with a search for the band edges over many further k-points): 13 s on 16 vCPUs (Intel Xeon).", "Together these used 9.1 vCPU-minutes.", "Of these, the runs added for a study of the band edges with spin–orbit coupling (methods run: r²SCAN, r²SCAN+SOC) used 6.5 vCPU-minutes.", "A calculation may also rest on runs that weren't added for it."]}}